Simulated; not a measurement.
{"material": "amorphous Mo₄₆B₃₄Al₂₀", "nominal_atomic_percent": {"Al": 20.0, "B": 34.0, "Mo": 46.0}, "how_its_cells_were_made": "The learned potential PET-MAD-S 1.6 cooled 6 melts of about 100 atoms (starting temperature 3500 to 3800 K) at 96 to 100 K/ps, with its pressure corrected to DFT's, to 45% of their starting temperature, and then to 300 K in a few ps. VASP, in r²SCAN at one k-point, without spin, then relaxed each glass's atoms and volume at 0 K. So fast a quench leaves more disorder than a real glass has, and the composition may really crystallise or unmix.", "cell": "Number 5 of 5. One cell's values scatter about the glass's.", "atoms_in_the_cell": {"Al": 20, "B": 34, "Mo": 46}, "structure": {"method": "A learned potential's quench, relaxed in r²SCAN by VASP.", "cubic_cell_side_angstrom": 10.758, "positions_angstrom": {"Al": [[6.35, 9.99, 2.08], [8.67, 0.56, 6.75], [8.17, 8.16, 1.42], [7.28, 3.35, 2.48], [7.63, 8.51, 4.18], [3.45, 6.55, 0.15], [8.82, 9.3, 8.47], [10.17, 7.57, 6.05], [8.98, 4.43, 3.89], [10.72, 2.02, 3.46], [7.84, 4.16, 9.85], [7.82, 3.11, 6.96], [6.31, 3.8, 5.05], [6.11, 6.33, 9.85], [0.67, 0.34, 1.25], [2.18, 9.28, 10.09], [2.59, 0.64, 7.72], [8.95, 10.65, 0.09], [5.96, 4.82, 7.67], [5.52, 7.46, 1.52]], "B": [[5.31, 4.2, 3.18], [2.7, 5.23, 4.9], [9.99, 6.4, 1.0], [10.44, 8.84, 4.35], [4.33, 9.83, 9.62], [4.16, 8.65, 0.08], [0.92, 3.96, 1.82], [5.4, 9.55, 8.31], [10.35, 1.04, 5.39], [0.97, 2.57, 0.82], [7.71, 1.09, 2.43], [4.27, 2.43, 0.93], [3.31, 2.72, 8.91], [6.87, 10.21, 7.73], [0.28, 2.08, 10.18], [2.46, 10.42, 5.74], [5.83, 10.13, 4.31], [0.55, 8.48, 2.79], [8.88, 7.15, 7.71], [7.37, 0.02, 3.88], [10.22, 4.95, 2.08], [2.18, 6.83, 8.49], [7.53, 0.56, 8.97], [2.66, 4.1, 6.34], [4.76, 7.89, 6.28], [0.09, 1.43, 7.15], [0.3, 6.56, 10.37], [7.08, 2.28, 8.93], [6.24, 7.29, 5.46], [7.74, 5.94, 8.22], [3.99, 3.59, 2.22], [2.88, 9.12, 4.66], [1.14, 5.53, 9.06], [10.2, 5.49, 5.39]], "Mo": [[2.51, 1.39, 10.35], [9.27, 2.35, 1.29], [10.55, 4.39, 10.6], [1.78, 1.85, 5.48], [0.25, 7.79, 8.55], [6.13, 1.19, 5.6], [6.8, 1.52, 0.33], [3.74, 3.31, 4.47], [3.77, 0.17, 3.77], [10.7, 8.56, 0.61], [9.27, 10.14, 2.77], [2.89, 8.74, 2.09], [1.35, 5.75, 6.67], [6.5, 9.41, 10.21], [0.38, 10.02, 6.52], [3.42, 5.03, 8.55], [9.3, 2.16, 8.9], [0.31, 0.1, 9.04], [3.63, 5.73, 2.91], [4.22, 0.06, 0.87], [8.76, 6.87, 9.93], [5.47, 1.77, 2.84], [5.25, 0.9, 8.68], [2.42, 8.27, 6.79], [1.74, 7.27, 4.34], [8.29, 1.91, 4.42], [4.36, 2.72, 6.89], [0.95, 4.5, 3.94], [1.15, 10.39, 3.88], [2.66, 4.07, 0.27], [4.23, 7.77, 8.6], [1.28, 3.14, 8.22], [9.84, 5.09, 7.95], [8.05, 5.47, 1.34], [2.41, 2.06, 2.44], [10.25, 3.26, 6.02], [4.77, 8.18, 3.99], [7.93, 5.88, 5.94], [6.58, 6.01, 3.54], [4.6, 10.02, 6.32], [1.31, 6.32, 1.77], [5.23, 3.28, 9.71], [4.5, 5.85, 5.89], [5.57, 4.66, 1.02], [6.66, 7.85, 7.58], [9.74, 6.93, 3.34]]}}, "density": {"method": "The volume that VASP's r²SCAN gave after the learned potential's quench.", "known_error": "Against 31 measured amorphous metals it was 3% high on average, and its root-mean-square error in a change was 9%.", "g_per_cm3": 7.1}, "resistivity": {"method": "Calculated by the Kubo–Greenwood formula, in r²SCAN without spin, by our plane-wave PAW DFT code, at 500 eV on a shifted 3×3×3 mesh. The formula's delta function is broadened to a half-width of 0.1 eV at 1/e of its height. The conductivity is averaged over the axes. The structure is VASP's relaxed one, with no thermal motion, so the temperature enters only by the Fermi function. Spin–orbit coupling, localisation beyond the cell, and a real sample's impurities, voids and surfaces are left out.", "known_error": "It narrowly missed our bar on 93 measured amorphous metals with under 40% of Mn, Fe and Co. It was about 10% low on average, and the root-mean-square error of the logarithm was 26% (32% among films), against 53% for one constant. By a split made afterwards, the 71 that are based on transition metals give 21% against 28%, with 83% of clearly different pairs in the right order, where our bar is 85%. All ten that measure over 300 µΩ cm came out at 0.4 to 0.7 of that. Only one of the 93 held nitrogen, and none was a boride or phosphide of an early transition metal.", "at_300_k_microohm_cm": 195.0, "at_other_broadenings_microohm_cm": {"0.05 eV": 207.0, "0.2 eV": 191.0, "0.4 eV": 182.0}, "notes_on_the_results": {"cautions": ["Among the checked alloys that were calculated at 100 to 200 µΩ cm, one constant did as well as this method (22%), so a small difference from another such alloy may not be real."]}}, "density_of_states": {"method": "Our sums over the same levels, in r²SCAN without spin, by our plane-wave PAW DFT code, each broadened by exp(−x²/s²) with s = 0.15 eV, and counting both spins.", "known_error": "It wasn't checked against measurements. A measured Sommerfeld coefficient is larger than the bare one, by the electrons' coupling to vibrations and spins.", "at_the_fermi_level_per_ev_and_atom": 0.45}, "run_times": ["r²SCAN ground state and Kubo–Greenwood sums in our DFT code (100 atoms): 92 s on 16 vCPUs (AMD EPYC)."]}